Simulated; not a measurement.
{"what": "The passage of one W atom through monolayer h-BN with a four-atom hole (one B and its three neighbours).", "series": ["Metals through monolayer h-BN with a four-atom hole (one B and its three neighbours) (the metal changes)", "W through openings in monolayer h-BN (the opening changes)"], "method": "Plane-wave PAW DFT in our DFT code, with a smooth cutoff about 510 eV, Gaussian smearing of 0.01 eV, a dipole correction and a search for lower electronic states at each minimum and top. Structures, and every value that names no other method, are from r²SCAN+rVV10 on Γ alone, at its own lattice constant. The values of HSE06+rVV10, rev-vdW-DF2, RPBE are single points at those structures, and not their own minima or saddles. HSE06's rVV10 has our DFT code's own fitted damping. RPBE has no dispersion. The periodic cell is neutral, with one guest, and the sheet free-standing, with no substrate, metal film or field. Energies are static, with no zero-point or thermal terms, and with collinear spin and no spin–orbit coupling.", "search": "The learned potential PET-MAD-S 1.6 proposed the structures: it dropped the atom on up to ten spots of each face (or of one, where they're alike) and put it at 16 random places in the sheet, all within 3.1 Å of the defect's middle. The minima and tops given here were then relaxed in r²SCAN+rVV10, with every atom free and the cell fixed, the tops by a climbing elastic band. The atom was also dropped into the widest channel in r²SCAN+rVV10 itself. The path is the lowest over all those hops, which may be joined through copies by symmetry. Hops that looked far lower than the highest weren't climbed. No path was tried on which the atom stays behind in place of one of the sheet's, so a lower route may exist.", "lab_check": "The barriers are unchecked, as we found no measured one for a metal's passage through a known opening. Against related measurements, mostly on supported sheets or bulk crystals, r²SCAN+rVV10 missed two of our marks. Taking a top under the free atom's energy plus 0.3 eV as passable, it gave 4 of 5 reported outcomes (3 of them inferred with DFT's help), but not the only one that was blocked, Au at bilayer silica. For K on graphene it gave a binding 46% (0.46 eV) stronger, and a height just over 7% lower, than those on graphite, against marks of 25% and 7%. It met our marks on 6 bond lengths in graphene's holes (1.2% off on average; 4 are EXAFS fits of N-doped carbon powders) and on adatoms' sites and magnetism (5 of 6 right, but not Co's site).", "known_errors": "The search can miss a lower path or minimum. A second one, with other random starts and twice the effort, moved 5 of 58 random cases' barriers by over 0.1 eV: one down by 0.4 eV (53%), and four up by 8 to 14%. Another learned potential led DFT to a barrier over 0.1 eV lower in 2 of 27 (by 4 to 5%), and to such a deeper minimum in 1 of 28 (by 7% of its binding). Cells about twice as large moved 10 barriers by 0.05 eV on average (1.5% of their mean, but 45% of the smallest), and their binding energies by up to 7%, though the cases that depend most on the k-mesh weren't among them. In 4 cases VASP, on the same structures, differed by up to 0.02 eV in the barrier (at most 8%) and up to 0.13 eV in the binding energy (29% of that one).", "definitions": "A minimum counts if the guest has pulled none of the sheet's atoms from its place and lies within 3.9 Å of the defect's axis, or else only where no other was found. A landing is the lowest such one that an atom dropped from that side relaxed into, which can lie within the sheet, or at which the proposed paths stopped at over 0.5 Å from the middle on that side, if the way from there has the same top. A barrier is the path's top over that landing, so it leaves out the energy to get away again afterwards. The binding energy is the free atom's and the empty sheet's, less that of the deepest minimum that counts, which needn't lie on the path. A height is over the sheet's middle plane, as that lies about the atom. The solid metal is bcc W.", "empty_sheet": {"cell": "B35N33", "unstrained_lattice_constant_A": 2.499, "faces_are_alike": true, "widest_straight_channel_radius_to_the_nuclei_A": 2.35, "buckling_A": 0.0, "cell_moment_muB": {"r²SCAN+rVV10": 0.0, "HSE06+rVV10": 0.0, "rev-vdW-DF2": 0.0, "RPBE": 0.0}, "highest_filled_and_lowest_empty_level_from_the_upper_vacuum_eV": {"r²SCAN+rVV10": [-6.24, -2.05], "HSE06+rVV10": [-6.78, -1.82]}, "about": "This is the lowest form that was found from starts near the plain cut. One whose atoms have hopped to other sites could be lower.", "largest_move_as_the_opening_relaxed_A": 0.27}, "free_atom_moment_muB": {"r²SCAN+rVV10": 6.0, "HSE06+rVV10": 6.0, "rev-vdW-DF2": 6.0, "RPBE": 6.0}, "outcome": "From above the atom relaxes as far as it does from below, so no barrier was found on the way in. What holds it back is the depth of its minimum. In r²SCAN+rVV10 the opening holds the atom 3.1 eV more tightly than the perfect sheet does, so getting away costs more than passing.", "energies": {"barrier_from_above_eV": {"r²SCAN+rVV10": 0.0}, "binding_energy_eV": {"r²SCAN+rVV10": 3.46, "HSE06+rVV10": 3.57, "rev-vdW-DF2": 3.52, "RPBE": 2.54}, "deepest_minimum_over_the_solid_metal_eV": {"r²SCAN+rVV10": 4.9}, "deepest_minimum_over_an_adatom_on_the_perfect_sheet_eV": {"r²SCAN+rVV10": -3.12, "HSE06+rVV10": -3.24, "rev-vdW-DF2": -3.17, "RPBE": -2.66}}, "agreement": {"binding_energy": "The 4 functionals span 1.03 eV (30% of r²SCAN+rVV10's value), and agree on the sign."}, "landing_from_above": {"height_A": 0.07, "nearest_neighbours_A": {"B": [2.39, 2.4, 2.43, 2.43, 2.46, 2.46]}, "guest_hirshfeld_moment_muB": 2.9, "guest_bader_charge_e": 0.61, "largest_move_of_a_sheet_atom_A": 0.41, "cell_moment_muB": {"r²SCAN+rVV10": 4.0, "HSE06+rVV10": 4.0, "rev-vdW-DF2": 4.0, "RPBE": 4.0}, "highest_filled_and_lowest_empty_level_from_the_upper_vacuum_eV": {"r²SCAN+rVV10": [-4.06, -2.84], "HSE06+rVV10": [-4.47, -2.66]}}, "structures": {"about": "Cartesian positions in Å, from r²SCAN+rVV10, of the guest and of 24 of the sheet's atoms about its way.", "cell": [[14.996, 0.0, 0.0], [-7.498, 12.987, 0.0], [0.0, 0.0, 14.0]], "empty": ["B -1.00 2.13 0.00", "N -1.22 3.57 0.00", "B 2.49 -4.29 0.00", "B 1.34 -1.93 0.00", "N 2.48 -2.84 0.00", "B 2.34 -0.19 0.00", "N 3.70 -0.73 0.00", "B 1.00 2.13 0.00", "N 2.26 1.31 0.00", "B 0.00 4.34 0.00", "N 1.22 3.57 0.00", "B 3.76 -2.17 0.00", "B 4.96 -0.01 0.00", "B 3.61 2.09 0.00", "N -3.70 -0.73 0.00", "B -2.49 -4.29 0.00", "B -3.76 -2.17 0.00", "N -2.48 -2.84 0.00", "B -2.34 -0.19 0.00", "B -3.61 2.09 0.00", "N -2.26 1.31 0.00", "B 0.00 -4.17 0.00", "B -1.34 -1.93 0.00", "N 0.00 -2.61 0.00"], "landing_from_above": ["W 0.00 0.00 0.08", "B -1.21 2.07 0.03", "N -1.23 3.53 0.01", "B 2.48 -4.29 0.00", "B 1.19 -2.08 0.03", "N 2.44 -2.83 0.01", "B 2.43 0.08 0.00", "N 3.69 -0.68 -0.03", "B 1.29 2.06 0.01", "N 2.59 1.50 0.17", "B 0.01 4.27 -0.03", "N 1.26 3.54 -0.03", "B 3.71 -2.13 -0.03", "B 4.97 0.01 0.01", "B 3.82 2.21 0.13", "N -3.73 -0.73 -0.02", "B -2.50 -4.32 -0.02", "B -3.76 -2.17 -0.03", "N -2.50 -2.86 -0.02", "B -2.46 -0.05 -0.01", "B -3.75 2.15 -0.01", "N -2.50 1.40 -0.01", "B -0.01 -4.32 0.00", "B -1.27 -2.10 -0.01", "N -0.03 -2.86 -0.01"]}, "run_times": ["relaxation with r²SCAN+rVV10 in our DFT code (2 atoms): 4 s on 8 vCPUs (AMD EPYC).", "starting structures, relaxed by the learned potential PET-MAD-S 1.6 (68 atoms): 52 s on 4 vCPUs (AMD EPYC).", "r²SCAN+rVV10 relaxations in our DFT code, with searches for lower electronic states, 22 runs (68 to 69 atoms): 28 to 301 s each on 16 vCPUs (AMD EPYC).", "a search for resting places and paths, by the learned potential PET-MAD-S 1.6 (69 atoms): 117 s on 8 vCPUs (AMD EPYC).", "single points in our DFT code, with searches for lower electronic states, by r²SCAN+rVV10, rev-vdW-DF2, RPBE, 3 runs (1 to 69 atoms): 40 to 223 s each on 16 vCPUs (AMD EPYC).", "HSE06+rVV10 single point in our DFT code, started from r²SCAN+rVV10's, with searches for lower electronic states, 3 runs (1 to 69 atoms): 19 to 25 s each on one H200.", "r²SCAN+rVV10 relaxation of the solid metal in our DFT code (1 atoms): 9 s on 8 vCPUs (AMD EPYC)."]}